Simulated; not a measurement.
{"film": "amorphous Ga–Zn oxide (Ga:Zn = 2:1)", "defect": "an oxygen vacancy", "method": "Plane-wave PAW DFT in VASP 6.6.1, with the potentials In_d, Ga_d_GW, Zn, O and H, at 450 eV, in a periodic amorphous cell of about 72 metal atoms, made self-consistent at the one k-point (¼, ¼, ¼). Each run begins with a rough one in PBEsol, which in a charged cell gives a BRMIX warning, as it starts from neutral atoms. Every run is a single point at a structure that r²SCAN relaxed in our DFT code, in a cell that a learned potential had quenched. A defect's structure is a minimum from a search about one site. It needn't be the lowest there, nor its charge the stable one. The cell has one defect for about 100 O, and a uniform background cancels any charge. Its O are matched to the perfect film's by the least movement, which also names any vacant site, and a distance from the defect is from the nearest of that site and its H. r²SCAN and LAK are meta-GGAs, and HSE06 is a screened hybrid. A quadrupole coupling, as NMR sees it, is C_Q = eQV_zz/h, where V_zz is the largest principal value in size of the electric field gradient at the nucleus, with the atoms at rest and no spin. η is that tensor's asymmetry, from 0 to 1, and near 1 the sign of C_Q means little. Q is 2.85783 for ²H, −25.58 for ¹⁷O, 772 for ¹¹⁵In, 107 for ⁷¹Ga and 122 for ⁶⁷Zn, in mb (Pyykkö, Mol. Phys. 116, 1328, 2018), the last good to 8%. The cores are frozen, so their polarisation is left out. The atoms described are any H, any hydroxyl's O, the nearest metal to any H on metal and, where electrons are trapped, the nearby metal or pair of metals whose spheres gain most s electrons in r²SCAN. Beside an H, those must also match the metals that hold the electrons in our DFT code. If that leaves no O or no metal, the most changed one is added, which is that within 4 Å whose 1s level the defect moves most, up or down. In, Ga and Zn count as bonded to O within 2.65, 2.35 and 2.5 Å, and to H within 2.45, 2.2 and 2.25, and H to O within 1.3.", "film's_making": "The film is modelled by 8 cubic, periodic and stoichiometric cells of 168 atoms, with no surface and no hydrogen of their own. A learned potential cooled each from a melt, at 10 K/ps from 1,900 to 700 K, at no pressure. r²SCAN relaxed the cells to zero pressure, though a cube keeps a shear stress of about 1 GPa, and aged them: it put a vacancy (neutral, and +2) or a proton at each O, or a hydride beside each metal atom, relaxed, undid that and relaxed again, and kept any form that was over 0.04 eV lower with no O–O or metal–metal bond. A wider search can still find lower ones. A sputtered or ALD film isn't made so, and its structure may differ.", "known_errors": "Against PySCF's r²SCAN with all electrons in 11 small molecules, the gradients at In, Ga and Zn were on average 10 to 12% too small with the usual potentials, and 2 to 4% with semicore ones, which free the next s and p shells. With either they were about 4% too small at O, and 3% too large at H. In four cells of amorphous InGaZnO₄, semicore potentials raised In's by 10%, Ga's by 9% and Zn's by 4%. No value here is corrected for that. In five defects' cells with the usual potentials, a cutoff of 600 eV or four k-points moved an element's in r²SCAN by under 1% on average. No larger cell was tried, and no second code has repeated a film.", "lab_check": "Against seven measured couplings of Zn, Ga and O in crystalline oxides and hydroxides, r²SCAN's median miss was 20%, which misses our bar of 15%, LAK's 20% and HSE06's 18%. r²SCAN's were 20 to 26% too small at three Ga, 43% at the one Zn, and up to 17% too large at three O. With semicore potentials, which we tried afterwards, its median miss was 18%. We found none at In or H, or in a film.", "series": "Quadrupole couplings: oxygen vacancies in amorphous Ga–Zn oxide (Ga:Zn = 2:1)", "cell": {"name": "cell 5, site 164", "atoms_with_no_defect": "Ga48 Zn24 O96", "side_Å": 12.79, "film's_density_g/cm³": 5.08}, "charge": "+2", "metals_about_the_vacant_site_in_the_perfect_film": "Ga2Zn", "atoms_within_4_Å_of_the_defect_or_described_below,_by_their_numbers_in_this_cell,_xyz_in_Å": "the vacant site: 0.00 0.00 0.00; Ga 15: -1.11 1.49 -0.92; Zn 70: -1.33 -1.37 0.90; O 93: -2.00 -0.30 -0.76; O 127: 0.41 -2.16 0.70; Ga 21: 1.95 -1.23 1.07; O 85: 0.23 2.53 -0.24; O 150: 2.27 0.57 1.11; Zn 52: 1.11 2.11 1.46; O 72: -0.01 -1.62 -2.40; O 136: -2.39 0.02 1.92; Ga 46: -1.51 -0.65 -2.61; O 130: -1.08 1.16 -2.70; O 117: 0.15 1.11 3.00; O 125: -2.53 2.12 0.01; Zn 57: 0.22 -3.14 -1.14; Ga 44: -3.47 0.53 0.43; O 116: 3.12 -1.83 -0.24; Ga 42: -1.70 1.23 3.14; O 110: 3.08 1.50 -1.77; Zn 60: 3.70 -0.28 -1.33; O 157: -2.82 -2.64 0.95; O 144: 2.39 -1.25 2.93", "about_this_form": ["The film doesn't go back once this defect is undone, so its changes include a lasting rearrangement."], "nuclei": [{"nucleus": "¹⁷O of atom 144", "is": "the most changed O within 4 Å", "neighbours_(and_how_many_O_each_metal_has)": "Ga at 1.85 Å (4 O), Ga at 1.87 Å (4 O), Ga at 1.92 Å (4 O)", "from_the_defect_Å": 3.99, "in_the_perfect_film": "Ga at 1.82 Å (4 O), Ga at 1.97 Å (5 O), Ga at 2.11 Å (5 O), Ga at 2.24 Å (5 O)", "moved_from_there_Å": 1.18, "in_the_perfect_film_in_r²SCAN": {"C_Q_MHz": 3.16, "η": 0.45}, "C_Q_MHz": {"r²SCAN": 5.53, "LAK": 5.24, "HSE06": 5.73}, "η": {"r²SCAN": 0.33, "LAK": 0.33, "HSE06": 0.33}}, {"nucleus": "⁷¹Ga of atom 15", "is": "the most changed metal within 4 Å", "neighbours": "O at 1.81, 1.81, 1.82 and 2.00 Å; nearest metal Ga at 2.76 Å", "from_the_defect_Å": 2.07, "in_the_perfect_film": "O at 1.81, 1.82, 1.83 and 1.87 Å; nearest metal Zn at 2.93 Å", "moved_from_there_Å": 0.48, "in_the_perfect_film_in_r²SCAN": {"C_Q_MHz": -13.6, "η": 0.88}, "C_Q_MHz": {"r²SCAN": 40.8, "LAK": 40.8, "HSE06": 42.0}, "η": {"r²SCAN": 0.39, "LAK": 0.39, "HSE06": 0.39}}], "other_atoms_within_4_Å": {"columns": "the atom (and its neighbours), its distance from the defect in Å, C_Q in MHz in the perfect film in r²SCAN, the same here in r²SCAN, LAK and HSE06, and η here in r²SCAN", "rows": ["Zn 70 (4 O, was 5 O) 2.11 -33.4 19.5 19.9 20.2 0.96", "O 93 (Ga3Zn, was Ga2Zn2) 2.16 -4.45 2.49 2.43 2.53 0.46", "O 127 (GaZn3) 2.31 -2.21 3.94 3.74 4.03 0.33", "Ga 21 (4 O) 2.54 33.0 22.6 22.5 23.3 0.76", "O 85 (Ga2Zn) 2.55 5.29 6.35 6.02 6.48 0.34", "O 150 (Ga2Zn, was Ga3Zn) 2.59 3.46 5.65 5.39 5.79 0.18", "Zn 52 (4 O, was 5 O) 2.79 -11.3 21.2 21.8 21.5 0.45", "O 72 (Ga2Zn) 2.90 4.92 4.18 3.83 4.37 0.48", "O 136 (Ga2Zn, was Ga3Zn) 3.06 -3.44 4.16 4.00 4.25 0.56", "Ga 46 (4 O) 3.09 -10.6 24.1 24.1 25.1 0.12", "O 130 (Ga2Zn) 3.13 6.02 5.29 4.82 5.53 0.27", "O 117 (Ga2Zn) 3.21 5.45 5.18 4.78 5.41 0.76", "O 125 (Ga3) 3.31 5.51 4.63 4.33 4.82 0.30", "Zn 57 (4 O) 3.35 -20.8 -20.8 -21.1 -21.6 0.72", "Ga 44 (5 O) 3.54 15.9 31.8 31.9 32.8 0.08", "O 116 (Ga2Zn) 3.62 5.97 5.95 5.64 6.13 0.41", "Ga 42 (4 O) 3.78 -12.9 10.0 9.9 10.2 0.51", "O 110 (Ga2Zn) 3.86 4.89 5.35 5.08 5.46 0.27", "Zn 60 (4 O) 3.95 23.8 -19.2 -19.4 -20.0 0.89", "O 157 (Ga2Zn2) 3.98 3.09 2.19 2.06 2.28 0.81"]}, "run_times": ["r²SCAN ground state, with core levels and field gradients, in VASP, 2 runs (167 to 168 atoms): 621 to 681 s each on 16 vCPUs (AMD EPYC).", "LAK ground state, with core levels and field gradients, in VASP (167 atoms): 719 s on 16 vCPUs (AMD EPYC).", "HSE06 ground state, with core levels and field gradients, in VASP (167 atoms): 1,872 s on 16 vCPUs (Intel Xeon)."]}